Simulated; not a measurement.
{"formula": "La3Ni", "space_group": "Pnma", "property": "surface energy and work function", "of": {"face": "(1 0 0)", "termination": "2 La, with Ni at 0.29 Å beneath it as cut"}, "method": {"name": "r²SCAN on a slab", "program": "dft", "known_error": "In our r²SCAN tests on four faces of Fe and Ni, work functions were 0.25 to 1.0 eV too low, and Fe's mean surface energy matched measurement; other magnets' are untested."}, "notes": ["Those differ slightly, which adds to the error of any difference between the runs, and can by itself fail a check.", "The slab was started in the crystal's magnetic order, and no other was tried at the face.", "The surface stress is rough: in our test on one face of a metal, it went from 0.8 to 1.9 N/m with the mesh and the thickness.", "The cut breaks 26.2 La–La (3.69 to 3.91 Å) and 8.7 La–Ni (2.77 to 2.97 Å) bonds per nm², for the two new faces together.", "The slab is bare and stoichiometric. A learned potential (PET-OMat) chose its cut and starting positions, from which r²SCAN relaxed it. A reconstruction may have been missed, and no other thickness was tried."], "caution": "Some of these results are doubtful; see the notes after them.", "structure": {"cell": {"a": 7.104, "b": 10.273, "c": 6.686}, "sites": [["La", "4c", 0.0429, 0.25, 0.1433], ["La", "8d", 0.1615, 0.0695, 0.6754], ["Ni", "4c", 0.379, 0.25, 0.9331]], "relaxed_in": "r²SCAN", "starting_structure": "a calculated one from the Materials Project", "slab": {"atoms": 32, "thickness_A": 14.2, "surface_cell": {"a": 6.69, "b": 10.27, "gamma": 90.0}}}, "values": {"surface_energy_J_per_m2": 0.9, "work_function_eV": 2.84, "tensile_surface_stress_averaged_over_directions_N_per_m": 0.8, "outer_atoms_move_out_from_slab_middle_A": {"La": -0.21}}, "ground_state": {"method": "r²SCAN", "program": "dft", "energy_above_hull_meV_per_atom": 0, "magnetic_order": "ferromagnetic", "kind_of_order_is_decided_in_this_method": false}, "notes_on_the_results": {"notes": ["Relaxing moves Ni atoms by up to 1.5 Å, so the values are of a face that has rearranged, and may no longer end as it was cut.", "The remaining notes are on the crystal's structure and ground state.", "The magnetic order is undecided, since the lowest states are too close to rank with confidence. DFT often gives a metal weak moments that the real one lacks, so this one's may not be real."]}, "run_times": {"this_property": ["The learned potential PET-OMat, first guess at the structure, which DFT may not use (16 atoms): 16 s on 4 vCPUs (Intel Xeon).", "The learned potential PET-OMat, screening and relaxations of candidate slabs, 3 runs (at most 96 atoms): from 39 s (1 face) to 3.5 min (14 faces) on 16 vCPUs (Intel Xeon), summing to 5.2 min.", "r²SCAN relaxation in a fixed cell, 2 runs (32 atoms, spin-polarised, cell with vacuum, 7 steps): 8.3 min (24 k-points) and 9.9 min (36 k-points) on 16 vCPUs (AMD EPYC).", "r²SCAN single point, 5 runs (spin-polarised): from 3.4 min (16 atoms, 504 k-points) to 10 min (32 atoms, 72 k-points, cell with vacuum) on 16 vCPUs (AMD EPYC), summing to 32 min.", "r²SCAN relaxation in a fixed cell (32 atoms, 24 k-points, spin-polarised, cell with vacuum, 8 steps): 60 min on 16 vCPUs (AMD EPYC).", "r²SCAN single point (32 atoms, 54 k-points, spin-polarised, cell with vacuum): 24 min on 16 vCPUs (AMD EPYC).", "Together these used 37 vCPU-hours.", "These runs were for 3 cuts of its faces together."]}}